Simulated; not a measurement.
{"formula": "YPd2In", "space_group": "Fm-3m", "property": "pair of antisites", "of": {"defect": "In and Y on each other's sites", "charge": 0}, "method": {"name": "r²SCAN supercell, relaxed in a fixed cell", "program": "dft", "known_error": "It wasn't checked against measurement; in our tests larger cells changed it by up to 0.52 eV, and may change it by more where the two atoms aren't neighbours or leave their sites."}, "notes": ["Two nearby atoms of unlike elements, from among In, Pd and Y, were exchanged in a supercell of 48 atoms that repeats every 9.5 Å, and all atoms were relaxed in the fixed cell.", "The remaining notes are on the crystal's structure and ground state.", "A real form can lie above another if it is made at high pressure or temperature. DFT can also misrank two forms, as r²SCAN puts rutile above anatase, and hcp Co above bcc."], "values": {"energy_to_exchange_two_nearby_atoms_eV": 1.22}, "structure": {"cell": {"a": 6.751}, "sites": [["Y", "4a", 0, 0, 0], ["Pd", "8c", 0.25, 0.25, 0.25], ["In", "4b", 0.5, 0.5, 0.5]], "relaxed_in": "r²SCAN", "starting_structure": "a calculated one from the Materials Project"}, "ground_state": {"method": "r²SCAN", "program": "dft", "energy_above_hull_meV_per_atom": 10, "magnetic_order": "none"}, "notes_on_the_results": {"notes": ["The cheapest pair is In–Y (3.38 Å), whose exchange takes 1.22 eV.", "The mean distance to the atoms that were nearest to each site goes from 2.92 to 2.88 Å with Y on In's site (8 Pd) and from 2.92 to 2.78 Å with In on Y's site (8 Pd).", "The final run's finer k-points raised the swap's energy by 0.09 eV, which is included. One Pd lies 5.6 Å away, about as far as the supercell reaches, yet its bond to one Pd, which is 5.6 Å from the defect, goes from 3.39 to 3.56 Å. So the distortion may be that of the defect and its copies together, and a lone one's may differ. A learned potential (PET-OMat) gave DFT its first guesses, and found no other low minimum by pushing the atoms around this pair, leaving aside any in which it goes back. Also relaxed: In–Pd (2.92 Å), 0.30 eV higher; Pd–Y (2.92 Å), 0.86 eV higher. That comparison is only on the relaxation's coarser k-points.", "The remaining notes are on the crystal's structure and ground state.", "The crystal lies 10 meV per atom above another structure of this formula, one built by analogy in space group P6_3/mmc."]}, "run_times": {"this_property": ["The learned potential PET-OMat, relaxations of a supercell with an antisite pair (48 atoms, 3 defect positions): 21 s on 16 vCPUs (AMD EPYC).", "r²SCAN relaxation in a fixed cell, 4 runs (48 atoms, 18 k-points): from 47 s (4 steps) to 4.3 min (13 steps) on 16 vCPUs (Intel Xeon), summing to 7.7 min.", "r²SCAN single point, 8 runs (48 atoms): from 67 s to 3.2 min (both of those: 18 k-points, spin-polarised) on 16 vCPUs (Intel Xeon), summing to 17 min.", "r²SCAN single point, 2 runs (4 atoms): 5 s (6×6×6 k-mesh) and 7 s (12×12×12 k-mesh) on 4 vCPUs (Intel Xeon).", "Together these used 6.8 vCPU-hours.", "Its runs, timed or not, include those on the perfect crystal."]}}